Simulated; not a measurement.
{"property": "adsorption energy", "adsorbate": "CH3", "adsorbate_name": "methyl radical", "adsorbate_formula": "CH3", "surface": "bare Rh(111)", "series": ["Adsorption of CHx on bare Rh(111), changing the number of H", "Adsorption of the radicals CH3, NH2, OH and F on bare Rh(111), changing the element", "Adsorption of CH3 on the close-packed faces of bare metals, changing the metal"], "definition": "The energy of the slab with one adsorbate, less those of the relaxed clean slab and the free adsorbate, so that a negative one means binding. It has no zero-point, thermal or spin–orbit term.", "method": "Plane-wave PAW DFT, with a dipole correction and Gaussian smearing of 0.2 eV, extrapolated to none. r²SCAN+rVV10 relaxed the slabs at a cutoff of 570 eV with a shifted 2×2 mesh, and their energies are single points with a Γ-centred 3×3 mesh. rev-vdW-DF2, vdW-DF2 and RPBE each relaxed the lowest structure and its references again, with no search of its own (so a looser form may be lower in it) and with the slab scaled to its own lattice, at 510 eV (570 for vdW-DF2). The free adsorbate is in a box, at Γ with 0.01 eV of smearing. The DFT code's cutoffs are the middle of a smooth edge, and its single points have its search for lower electronic states. The slab's runs have no spin, though r²SCAN+rVV10 would lower the clean one's free energy at this smearing by 0.10 eV by making it magnetic, which is probably an artefact.", "slab": "The slab was cut from the bulk crystal, with 4 atomic layers. The lowest 2 are held at the bulk's places. Its cell has 64 Rh, and one adsorbate on one side, which is 1.01 per nm².", "search": "The learned potential PET-MAD with D3 and another learned potential proposed poses from 208 starts and 48 further moves. DFT took a few steps in 7 trials, and went on to relax 3. The search was for the whole molecule, and didn't look for its reactions, whose products may lie much lower. Starts were put in contact, so a barrier may lie between the gas and a structure here.", "known_errors": "Against 21 measured energies of atoms, CH₃, CO and NO on late transition metals, most at a higher coverage than ours, r²SCAN+rVV10 failed our check. It missed them by 0.55 eV on average (23% of their mean), always binding too strongly, and changes between like cases by 0.14 eV (38%). The other methods' errors in the energies were 20% in rev-vdW-DF2, 8% in vdW-DF2 and 8% in RPBE. For CO and NO alone r²SCAN+rVV10's error was 51%, and it put CO on another site on 4 of 5 metals where it is measured on top. Against the RPA on its own structures, on Cu, Ru, Mo and TiN, r²SCAN+rVV10 bound molecules more strongly by 0.42 eV on average (44%, in 38 cases), and atoms and radicals by 0.45 eV (12%, in 17). rev-vdW-DF2 did so by 21% and 13%. In 70 random cases, two searches that were at least as thorough as this one differed by over 0.05 eV in five (by up to 1.2 eV, or about 50%), and in a sixth only one of them found a minimum with the molecule whole. So a lower structure is missed in a few per cent or more. In 25 cases, 1.3 to 2 times the area moved the energy by 0.02 eV on average (1%), and 0.19 at most. On ten metallic faces two more held layers moved CO's and O's energies by 0.06 eV on average (2%), and by 0.13 at most.", "adsorption_energy_eV": {"r²SCAN+rVV10": -2.11, "rev-vdW-DF2": -2.14, "vdW-DF2": -1.65, "RPBE": -1.46}, "agreement": "The 4 functionals agree on the sign. They span 0.68 eV, or 32% of r²SCAN+rVV10's value.", "in_r²SCAN+rVV10": {"geometry": {"about": "A bond here is a distance within 0.4 Å of the sum of two covalent radii, or 0.3 Å with H.", "binding": "Its C is bonded to 3 Rh of the surface, in a hollow with no atom of the next layer beneath it.", "bonds_to_the_surface": {"adsorbate C (which had bonds to 3 H) to surface Rh": {"ang": [2.23, 2.25, 2.25], "bond_index_ICOBI": [0.3, 0.28, 0.28]}}, "height_of_its_lowest_C_over_the_outermost_Rh_ang": 1.65, "its_most_changed_bonds_free_and_adsorbed_ang": {"C–H": [[1.078, 1.116], [1.078, 1.116], [1.078, 1.116]]}, "angles_free_and_adsorbed_deg": {"at its bonded C": [[120.0, 120.0, 120.0], [105.9, 105.9, 106.0]]}, "largest_move_in_the_slab_but_for_H_ang": {"Rh": 0.05}, "shortest_distance_to_its_periodic_images_ang": 8.93}, "parts_of_the_energy_eV": {"straining_the_slab": 0.05, "straining_the_adsorbate": 0.51, "joining_the_two_in_those_shapes": -2.67}, "rVV10's_term_within_the_whole_eV": -0.22, "bader_charges_e": {"net_on_the_adsorbate's_atoms": -0.22, "at_its_closest_bonds_before_and_after": {"adsorbate C (which had bonds to 3 H)": [-0.1, -0.36], "surface Rh": [-0.06, 0.05]}}, "dipole_of_the_free_adsorbate_debye": 0.0, "work_function_clean_and_covered_eV": [5.23, 4.85], "d_band_centre_of_the_clean_site_from_the_fermi_level_eV": {"Rh": -1.91}, "moments_muB": {"free_adsorbate": 1.0, "clean_slab": 0.0, "slab_with_the_adsorbate": 0.0, "of_which_on_the_adsorbate_by_hirshfeld": 0.0}, "vibrations": {"about": "Harmonic and unscaled. The slab is fixed. Modes against the surface are rough, and those under 100 cm⁻¹ aren't listed.", "free_per_cm": [3295, 3294, 3111, 1401, 1401, 552], "adsorbed_per_cm": [2817, 2816, 2752, 1307, 1304, 1193, 461, 443, 431, 349, 213, 205], "change_of_zero_point_energy_on_adsorption_eV": 0.08}, "other_relaxed_structures": [{"binding": "Its C is bonded to 3 Rh of the surface, in a hollow with an atom of the next layer beneath it.", "closest_bonds": ["adsorbate C (which had bonds to 3 H) to surface Rh, 2.23 Å", "adsorbate C (which had bonds to 3 H) to surface Rh, 2.25 Å"], "energy_from_the_same_zero_eV": -2.06}, {"binding": "Its C is bonded to 1 Rh of the surface.", "closest_bonds": ["adsorbate C (which had bonds to 3 H) to surface Rh, 2.07 Å"], "energy_from_the_same_zero_eV": -1.97}], "structure": {"about": "In Å, from the slab's nearest atom, with z along the outward normal.", "cell_ang": [[10.714, 0.0, 0.0], [-5.357, 9.279, 0.0], [0.0, 0.0, 23.0]], "adsorbate": ["C -1.37 -0.77 1.61", "H -0.48 -0.26 2.04", "H -1.37 -1.80 2.04", "H -2.26 -0.26 2.05"], "nearest_atoms_of_the_slab": ["Rh 0.00 0.00 0.00", "Rh -1.35 -2.35 0.00", "Rh -2.72 0.00 0.01", "Rh -1.36 2.35 -0.04", "Rh -4.07 -2.34 -0.04", "Rh 1.35 -2.35 -0.04", "Rh -5.38 -0.01 -0.04", "Rh -4.04 2.32 -0.04", "Rh 1.33 2.32 -0.04", "Rh -2.70 -4.65 -0.04", "Rh 2.67 -0.01 -0.04", "Rh -0.01 -4.65 -0.04"]}}, "as_the_other_functionals_relaxed_it": {"rev-vdW-DF2": {"lattice_longer_by_percent": 0.6, "bond_from_its_C_to_Rh_ang": 2.25}, "vdW-DF2": {"lattice_longer_by_percent": 4.3, "binding": "Its C is bonded to 1 Rh of the surface.", "bond_from_its_C_to_Rh_ang": 2.13}, "RPBE": {"lattice_longer_by_percent": 1.7, "bond_from_its_C_to_Rh_ang": 2.28}}, "orbital_levels_from_the_vacuum_eV": {"about": "An empty level within 1.2 eV of the vacuum is left out.", "r²SCAN+rVV10": {"free_adsorbate": {"highest_filled": -5.86, "lowest_empty": -2.01}}}, "runs_below": "They are those on the slab with its adsorbate, and any that ran out of memory. The references' had like inputs, and are left out with their warnings. The first steps were stopped after six on purpose, which the DFT code can call a failure.", "run_times": ["relaxations with a learned potential, and not DFT (68 atoms): 20 s on one shared H100.", "search for poses with the learned potential PET-MAD-S 1.6.0 and D3 (68 atoms): 732 s on 16 vCPUs (AMD EPYC).", "r²SCAN+rVV10 first steps from several poses in the DFT code, 2 runs (68 atoms): 520 to 575 s each on 8 vCPUs (AMD EPYC).", "r²SCAN+rVV10 relaxation (68 atoms): 198 s on 8 vCPUs (AMD EPYC).", "r²SCAN+rVV10 forces at displaced structures, for vibrations, in the DFT code (68 atoms): 1,969 s on 8 vCPUs (AMD EPYC).", "r²SCAN+rVV10 single point, 3 runs (68 atoms): 444 to 947 s each on 8 vCPUs (AMD EPYC).", "rev-vdW-DF2 relaxation (68 atoms): 99 s on 8 vCPUs (AMD EPYC).", "rev-vdW-DF2 single point (68 atoms): 127 s on 8 vCPUs (AMD EPYC).", "vdW-DF2 relaxation (68 atoms): 395 s on 8 vCPUs (AMD EPYC).", "vdW-DF2 single point (68 atoms): 90 s on 8 vCPUs (AMD EPYC).", "RPBE relaxation (68 atoms): 80 s on 8 vCPUs (AMD EPYC).", "RPBE single point (68 atoms): 83 s on 8 vCPUs (AMD EPYC)."]}